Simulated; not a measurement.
{"formula": "Ti3InC", "space_group": "Pm-3m", "property": "Bader charges", "method": {"name": "r²SCAN, with Bader's analysis of the density", "program": "our DFT code", "known_error": "In our tests on over 100 crystals, our DFT code's and VASP's mean charges of an element differed by 0.01 e in the median, and by about 0.3 e at most, in perchlorates, where our DFT code's match a calculation with all the electrons."}, "notes": ["A Bader charge is not an oxidation state: in a salt it's usually smaller, and in an alloy it also counts how the atoms share the space.", "Our own script averages the atoms' charges, and gives any maximum of the density on a bond between two like atoms of a non-metal or metalloid to those atoms.", "Electrons between the atoms, as in an electride, count as an atom's unless the density has a maximum there."], "values": {"mean_charges_e": {"Ti": 1.3, "In": -1.53, "C": -2.35}, "mean_basin_volumes_Å3": {"Ti": 11.2, "In": 28.0, "C": 14.3}}, "structure": {"cell": {"a": 4.232}, "sites": [["Ti", "3c", 0, 0.5, 0.5], ["In", "1a", 0, 0, 0], ["C", "1b", 0.5, 0.5, 0.5]], "relaxed_in": "r²SCAN", "starting_structure": "a calculated one from the Materials Project"}, "ground_state": {"method": "r²SCAN", "program": "our DFT code", "energy_above_hull_meV_per_atom": 0, "magnetic_order": "none"}, "run_times": {"this_property": ["Our DFT code, r²SCAN single point with Bader charges (5 atoms, 1,372 k-points): 5 s on 4 vCPUs (AMD EPYC)."]}}